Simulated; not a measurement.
{"formula": "Rb4LiZn3F12", "space_group": "Im-3m", "property": "band gap", "method": {"name": "HSE06, without phonons or spin–orbit coupling", "program": "dft", "known_error": "In our tests HSE06 and r²SCAN disagreed on which magnets are half-metals, as on Co₂MnSi and Co₂FeSi, and we have no test of one spin's gap against measurement."}, "notes": ["HSE06 exaggerates a metal's splitting of the spins, and can make a half-metal of one that really has no such gap, or no moments.", "The calculation keeps the crystal's symmetry, so it could miss a gap that needs orbitals or charges to order, or atoms to pair.", "The remaining notes are on the crystal's structure and ground state.", "Without a U, r²SCAN can turn an insulating oxide or halide with moments into a metal.", "r²SCAN can give a metal moments that are too large, or that the real one lacks, and can choose the wrong order."], "caution": "The crystal's structure or ground state is in some doubt; see the notes after the results.", "structure": {"cell": {"a": 8.199}, "sites": [["Rb", "8c", 0.25, 0.25, 0.25], ["Li", "2a", 0, 0, 0], ["Zn", "6b", 0, 0.5, 0.5], ["F", "12d", 0.25, 0, 0.5], ["F", "12e", 0.2637, 0, 0]], "relaxed_in": "r²SCAN", "starting_structure": "a calculated one from the Alexandria database"}, "values": {"band_gap_eV": 0.0, "gap_of_one_spin_eV": 7.84}, "ground_state": {"method": "r²SCAN", "program": "dft", "energy_above_hull_meV_per_atom": 0, "band_gap_eV": 0.0, "magnetic_order": "ferromagnetic"}, "notes_on_the_results": {"notes": ["It is a half-metal in HSE06: the majority spin has a gap of 7.84 eV, with the Fermi level about 0.6 eV above the gap's lower edge.", "In r²SCAN it is a half-metal too.", "The remaining notes are on the crystal's structure and ground state.", "The ground state's Fermi level lies about 0.2 eV below a gap of about 5.8 eV, with 1 hole between them for every 20 atoms. A functional without exact exchange, or a high symmetry, can spread out a carrier that the real crystal traps."]}, "run_times": {"this_property": ["HSE06 single point with band energies (20 atoms, 4×4×4 k-mesh, bands at 2 k-points, spin-polarised): 1.8 min on 16 vCPUs (Intel Xeon)."]}}